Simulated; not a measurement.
{"formula": "Ba3Pd3In8", "space_group": "Immm", "property": "optical response and colour of a metal", "method": {"name": "r²SCAN", "program": "dft", "known_error": "In our tests on 21 metals, its reflectance near 633 nm missed the measured one by 4 percentage points in the median, but by 19 to 28 in copper, TiN and AuAl₂, and in an earlier test by 38 in VN."}, "notes": ["The spectrum is that of independent particles, without local fields or spin–orbit coupling. The free electrons' damping isn't calculated, but taken as 0.1 eV. The transitions between bands are smeared by 0.1 eV, and their lifetimes, which would smooth peaks and dips, are left out.", "A reflectance is a flat surface's at normal incidence, and the colour is that of its mirror reflection in daylight. They and ε are means over polarisations. The film is free-standing and has that mean ε, and the sunlight is AM1.5G. The sphere is far smaller than the wavelength, and a value for a range is a mean over photon energy.", "The lowest plasmon is taken as the first energy at which ε₁ rises through zero with an ε₂ under 2, or under 5 if that zero is sharp. The strongest peak of energy loss can lie far higher. Over 8 eV ε₁ often grazes zero, so the plasmon can be many eV wide, and another zero could have counted. Its energy hasn't been tested against measurement."], "structure": {"cell": {"a": 4.81, "b": 11.52, "c": 13.625}, "sites": [["Ba", "2a", 0, 0, 0], ["Ba", "4i", 0, 0, 0.3353], ["Pd", "2d", 0.5, 0, 0.5], ["Pd", "4h", 0, 0.2497, 0.5], ["In", "8l", 0, 0.2861, 0.1103], ["In", "8l", 0, 0.3576, 0.3219]], "relaxed_in": "r²SCAN", "starting_structure": "a calculated one from the Alexandria database"}, "values": {"unscreened_plasma_energy_of_free_electrons_eV": 2.74, "least_unscreened_plasma_energy_over_polarisations_eV": 2.49, "polarisation_of_plasmon_and_onset": "along a", "lowest_plasmon_eV": 10.75, "interband_onset_eV": null, "reflectance_percent": {"450 nm": 57, "550 nm": 55, "633 nm": 57, "650 nm": 58}, "permittivity_at_633_nm": {"ε1": -2.6, "ε2": 20}, "interband_ε2": {"0.5 eV": 41, "0.75 eV": 32, "1 eV": 37, "1.25 eV": 35, "1.5 eV": 26, "2 eV": 20, "3 eV": 11, "5 eV": 4.7}, "plasmonic_quality_−ε1/ε2_at_633_nm": 0.13, "colour_CIELAB": {"L*": 79, "a*": 0, "b*": -1, "C*": 1}, "sunlight_absorbed_by_an_opaque_piece_percent": 42, "daylight_through_a_10_nm_film_percent": 23, "width_of_hyperbolic_range_eV": 0.0, "absorption_of_a_small_sphere_in_water_um2_per_um3": {"400 to 700 nm": 17, "700 to 1350 nm": 4.3}, "mean_interband_ε2_from_800_to_2500_nm": 33}, "ground_state": {"method": "r²SCAN", "program": "dft", "energy_above_hull_meV_per_atom": 45, "magnetic_order": "none"}, "notes_on_the_results": {"notes": ["The free electrons' plasma energy is 2.74 eV (3.1 along a, 2.5 along b and 2.5 along c). The plasmon is given for light polarised along a, where the crystal conducts best. That polarisation's ε₁ first rises through zero at 0.59 eV, but with an ε₂ of 19 that is too damped to count as a plasmon. The lowest zero that is sharp, or has little loss, is the plasmon at 10.75 eV.", "Up to 8 eV, the mean ε₂ of the transitions between bands has a local peak of 38 at 1.0 eV. For light polarised along a, the ε₂ of the transitions between bands is already over 1 at 0.3 eV, the lowest energy that is looked at, so no onset is given. A clear window, in which it stays under 1 just above the plasmon, is looked for only where the plasmon lies under 5 eV.", "At 633 nm, depending on the polarisation, it reflects 58% along a, 54% along b and 58% along c, a contrast of 4 points.", "The absorption of a small sphere of it in water has no strong, clear peak between 0.5 and 5 eV, but rises to 110 μm² per μm³ by 5 eV. The sphere's plasmon needs ε₁ near −3.5 and a small ε₂.", "From 1.15 eV to 1.89 eV, ε₁ is negative for one polarisation and positive for another, and that is the widest of several such stretches. But to count as hyperbolic it has to be larger in size than ε₂ in both, and no such range is 0.05 eV wide. Within that stretch it comes nearest at 1.70 eV, where ε is 12 + 31i along a, −7.6 + 20i along b and −6.2 + 26i along c."]}, "run_times": {"this_property": ["r²SCAN single point with independent-particle optics (14 atoms, 160 k-points, 80-point k-mesh for the optics, 229 bands, k·p interpolation between the k-points): 4.5 min on 4 vCPUs (Intel Xeon)."]}}